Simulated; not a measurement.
{"formula": "SrLaNiTaO6", "space_group": "Cm", "property": "band gap", "method": {"name": "HSE06, without phonons or spin–orbit coupling, but for the values that name the coupling", "program": "dft", "known_error": "In our tests on 44 magnetic insulators of 3d metals, HSE06 missed the measured gap, mostly an edge of absorption, by 0.7 eV on average, and was usually too wide."}, "notes": ["The least direct gap is taken within one spin.", "Excitations within a partly filled d shell can absorb light far below this gap.", "That is with the moments along c, and is only an estimate, since a magnet's band edges may be other states in the two methods.", "Coordinates of k are in the reciprocal axes of the conventional cell.", "The remaining notes are on the crystal's structure and ground state.", "r²SCAN+U can choose the wrong magnetic order, or give one to a crystal that really has none."], "caution": "The crystal's structure or ground state is in some doubt; see the notes after the results.", "values": {"band_gap_eV": 3.94, "gap_type": "indirect", "valence_top_at": "zone-boundary point k = (0.5, 0.5, −0.5)", "conduction_bottom_at": "zone-boundary point k = (1, 0, 0)", "least_direct_gap_eV": 4.02, "least_direct_gap_at": "zone-boundary point k = (1, 0, −0.5)", "band_gap_with_spin_orbit_eV": 3.85, "sizes_of_the_largest_moments_within_atomic_spheres_μB": {"Ni": 1.73}}, "structure": {"cell": {"a": 29.413, "b": 5.608, "c": 7.937, "beta": 105.64}, "sites": [["Sr", "2a", 0, 0, 0], ["Sr", "2a", 0.0009, 0, 0.5164], ["Sr", "2a", 0.2017, 0, 0.7101], ["Sr", "2a", 0.605, 0, 0.1015], ["Sr", "2a", 0.608, 0, 0.6232], ["La", "2a", 0.204, 0, 0.206], ["La", "2a", 0.3989, 0, 0.9174], ["La", "2a", 0.4032, 0, 0.4054], ["La", "2a", 0.8074, 0, 0.3055], ["La", "2a", 0.8131, 0, 0.8381], ["Ni", "2a", 0.1029, 0, 0.8593], ["Ni", "2a", 0.3035, 0, 0.0621], ["Ni", "2a", 0.7047, 0, 0.4602], ["Ni", "2a", 0.9046, 0, 0.1617], ["Ni", "2a", 0.9039, 0, 0.6607], ["Ta", "2a", 0.1061, 0, 0.3665], ["Ta", "2a", 0.3016, 0, 0.5631], ["Ta", "2a", 0.5042, 0, 0.2629], ["Ta", "2a", 0.5043, 0, 0.7606], ["Ta", "2a", 0.7044, 0, 0.9601], ["O", "2a", 0.0894, 0, 0.5863], ["O", "2a", 0.1185, 0, 0.1314], ["O", "2a", 0.2886, 0, 0.7891], ["O", "2a", 0.3211, 0, 0.3375], ["O", "2a", 0.4886, 0, 0.9956], ["O", "2a", 0.519, 0, 0.5219], ["O", "2a", 0.6906, 0, 0.1921], ["O", "2a", 0.7223, 0, 0.738], ["O", "2a", 0.8876, 0, 0.3955], ["O", "2a", 0.915, 0, 0.9212], ["O", "4b", 0.0511, 0.2538, 0.84], ["O", "4b", 0.0532, 0.2512, 0.2688], ["O", "4b", 0.1526, 0.2458, 0.4434], ["O", "4b", 0.1565, 0.2514, 0.8816], ["O", "4b", 0.2537, 0.2543, 0.0609], ["O", "4b", 0.2548, 0.2442, 0.4593], ["O", "4b", 0.3514, 0.2441, 0.653], ["O", "4b", 0.3539, 0.2452, 0.0709], ["O", "4b", 0.454, 0.236, 0.6673], ["O", "4b", 0.456, 0.2381, 0.2514]], "relaxed_in": "r²SCAN+U (U = 2.4 eV on Ni)", "starting_structure": "a calculated one from the Materials Project"}, "ground_state": {"method": "r²SCAN+U", "program": "dft", "energy_above_hull_meV_per_atom": 16, "band_gap_eV": 2.98, "band_gap_with_spin_orbit_eV": 2.89, "magnetic_order": "ferrimagnetic"}, "notes_on_the_results": {"notes": ["Both edges belong to the majority spin.", "The gap with spin–orbit coupling is HSE06's, less the 0.09 eV that the coupling takes from the gap in r²SCAN+U on this structure.", "The remaining notes are on the crystal's structure and ground state.", "Learned potentials relaxed some other structures of this formula and put them higher, and DFT didn't calculate them, so one may still be lower."]}, "run_times": {"this_property": ["HSE06 single point with band energies (50 atoms, 15 k-points, bands at 8 k-points, spin-polarised): 5.7 min on 32 vCPUs (AMD EPYC)."]}}